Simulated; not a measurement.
{"formula": "YNiAl3", "space_group": "Pnma", "property": "Bader charges", "method": {"name": "r²SCAN, with Bader's analysis of the density", "program": "our DFT code", "known_error": "In our tests on over 100 crystals, our DFT code's and VASP's mean charges of an element differed by 0.01 e in the median, and by about 0.3 e at most, in perchlorates, where our DFT code's match a calculation with all the electrons."}, "notes": ["Sites are numbered by element in the order of the structure's list, and are given only where an element's atoms differ by 0.05 e or more.", "A Bader charge is not an oxidation state: in a salt it's usually smaller, and in an alloy it also counts how the atoms share the space.", "Our own script averages the atoms' charges, and gives any maximum of the density on a bond between two like atoms of a non-metal or metalloid to those atoms.", "Electrons between the atoms, as in an electride, count as an atom's unless the density has a maximum there."], "values": {"mean_charges_e": {"Y": 1.49, "Ni": -3.66, "Al": 0.72}, "charges_of_unlike_sites_e": {"Al1": 1.06, "Al2": 0.38, "Al3": 0.74}, "mean_basin_volumes_Å3": {"Y": 16.7, "Ni": 28.2, "Al": 13.9}}, "structure": {"cell": {"a": 8.12, "b": 4.029, "c": 10.602}, "sites": [["Y", "4c", 0.186, 0.25, 0.0082], ["Ni", "4c", 0.1068, 0.25, 0.3572], ["Al", "4c", 0.0544, 0.25, 0.5833], ["Al", "4c", 0.3565, 0.25, 0.7228], ["Al", "4c", 0.3847, 0.25, 0.2835]], "relaxed_in": "r²SCAN", "starting_structure": "a calculated one from the Materials Project"}, "ground_state": {"method": "r²SCAN", "program": "our DFT code", "energy_above_hull_meV_per_atom": 0, "magnetic_order": "none"}, "run_times": {"this_property": ["Our DFT code, r²SCAN single point with Bader charges (20 atoms, 264 k-points): 28 s on 16 vCPUs (AMD EPYC)."]}}